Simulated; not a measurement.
{"formula": "Y2Se3", "space_group": "Fddd", "property": "electric field gradients and quadrupole couplings", "method": {"name": "r²SCAN+rVV10", "program": "dft", "known_error": "In our tests on 74 crystals, 83 quadrupole couplings of various elements lay typically 10% from the measured ones, and within 25% four times in five, though small ones can be far off."}, "notes": ["The gradients are for atoms at rest. Vzz is the tensor's principal value of largest size. A site's number counts its element's sites in the structure's order.", "The remaining notes are on the crystal's structure and ground state.", "The gap in r²SCAN+rVV10 is typically 20 to 30% too narrow, by our tests."], "structure": {"origin_choice": 2, "cell": {"a": 8.176, "b": 11.46, "c": 24.404}, "sites": [["Y", "16g", 0.125, 0.125, 0.0409], ["Y", "16g", 0.125, 0.125, 0.3779], ["Se", "16e", 0.368, 0.125, 0.125], ["Se", "32h", 0.1178, 0.3729, 0.2063]], "relaxed_in": "r²SCAN+rVV10", "starting_structure": "a calculated one from the Materials Project"}, "values": {"sites": {"Y1": {"Vzz_1e21_V_per_m2": -2.27, "asymmetry": 0.36}, "Y2": {"Vzz_1e21_V_per_m2": 1.81, "asymmetry": 0.41}, "Se1": {"Vzz_1e21_V_per_m2": 3.42, "asymmetry": 0.34, "Vzz_axis": "at 78° to its shortest bond (to Y)"}, "Se2": {"Vzz_1e21_V_per_m2": 2.47, "asymmetry": 0.38, "Vzz_axis": "towards a neighbouring Y"}}}, "ground_state": {"method": "r²SCAN+rVV10", "program": "dft", "energy_above_hull_meV_per_atom": 0, "magnetic_order": "none"}, "notes_on_the_results": {"notes": ["By Löwdin's projections, Se1's p orbital along the axis of Vzz holds 1.56 electrons, and the two across it 1.59 each on average; Se2's p orbital along the axis of Vzz holds 1.56 electrons, and the two across it 1.59 each on average. These counts move charge from anions to cations, so they compare only between sites with like neighbours, and to about 0.03 electron. In our tests an imbalance of under 0.2 electron followed the gradient poorly."]}, "run_times": {"this_property": ["r²SCAN+rVV10 single point with electric field gradients (20 atoms, 96 k-points): 18 s on 16 vCPUs (AMD EPYC).", "r²SCAN+rVV10 single point (20 atoms, 96 k-points): 25 s on 16 vCPUs (AMD EPYC).", "Together these used 11 vCPU-minutes."]}}